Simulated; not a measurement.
{"defect": "N in place of O", "place": "9.0 Å from the electrode's outer plane at interface 2, in the orthorhombic Hf₀.₅Zr₀.₅O₂", "stack": "orthorhombic Hf₀.₅Zr₀.₅O₂ between W(001) electrodes", "series": ["N in place of O, in a stack of orthorhombic Hf₀.₅Zr₀.₅O₂ between W(001) electrodes, by its depth", "Impurities in place of O in the middle of the oxide, in a stack of orthorhombic Hf₀.₅Zr₀.₅O₂ between W(001) electrodes, by the element", "N in place of O in the middle of the oxide, for orthorhombic Hf₀.₅Zr₀.₅O₂ between electrodes, by the electrode"], "model": "The clean cell has 258 atoms and an area of 133 Å², with sides of 11.4 and 11.7 Å. It repeats the electrode and the oxide with no vacuum, so it's a shorted capacitor with two interfaces, whose outer planes of metal are 18.3 Å apart. The electrode is 6 atomic planes of bcc W(001). It's strained by +3.0% and −1.2% in the plane, to fit the oxide, which has r²SCAN's lattice. The oxide has its exact formula, with no further oxygen for the electrode. Its interior is polarised across the layers, from interface 2 towards interface 1, and its planes of Hf and Zr alternate. From interface 1 to 2, its planes of 10 cations have 10, 20, 20, 20, 20, 18 and 12 O atoms before, between and after them. At interface 2 the electrode has drawn O outwards, so that the oxide's outer layers there are rebuilt and have O vacancies of their own. The learned potential PET-MAD annealed its faces from 2200 K, with springs that kept the electrode whole and the layers from mixing. r²SCAN took the lowest of 3 such stacks, tried 14 local disturbances on it (none of the last round lowered it by over 0.06 eV), and relaxed its atoms and period. It is one model, and a real interface has many structures.", "method": "Plane-wave PAW DFT, with waves that fade out about a cutoff of 510 eV and end at 561, a shifted 2×2×1 k-mesh and 0.2 eV of Gaussian smearing, extrapolated to none. The meta-GGA r²SCAN and the screened hybrid HSE06 each relaxed all the atoms, and the meta-GGA LAK is a single point on r²SCAN's structures. Each functional's last run had a search for lower electronic states, and a free spin unless a note says otherwise. A hybrid gives the oxide the widest gap of these, and is the least suited to the metal. The learned potential PET-MAD relaxed 14 starts at this site. r²SCAN relaxed 3 of the resulting forms, and then the lowest with its ions moved as for a higher and a lower charge. HSE06 began from r²SCAN's lowest, from any near rival of another charge, and with those moves if a level lay near the Fermi level. Before r²SCAN's lowest form was chosen, another learned potential relaxed 64 distortions of the best so far, which gave no new form to try. The lattice is the clean stack's. Every formation energy includes r²SCAN's step to a 4×4×1 mesh, which is −0.00 eV. The oxide's band edges are its bulk's in the same functional, lined up by the potential at its inner atoms. The cell is neutral, so any charge on the defect comes from the electrodes, whose Fermi level sets it. Every value is for this cell's 7.5 × 10¹³ defects per cm², with no correction to a lone defect. Inside the oxide that density favours smaller charges, lowers a positive defect's levels and raises a negative one's. No value has vibrations or temperature.", "known_errors": "Against 10 measured barriers for electrons, in stacks with stoichiometric interfaces, HSE06 was 1.34 eV off on average (42% of their size), mostly too low. That failed our check, as it did no better between like cases than predicting no change. Against 8 measured barriers for electrons, in stacks with oxidised interfaces, HSE06 was 0.80 eV off on average (25% of their size), mostly too low. That failed our check, as it did no better between like cases than predicting no change. A defect's shift of the barrier had the measured sign in 9 of 9 cases in HSE06, as a median over sites, though 7 of those medians were under 0.1 eV. No formation energy or size of a shift was checked. Where this model's barriers differ from a real gate's, a defect inside the oxide can take another charge there, and its energy differs by about its charge times that. In r²SCAN, doubling the cell's area (at one k-point) lowered the formation energies of charged defects inside the oxide by 0.07 to 0.21 eV in HfO₂ (four cases, averaging 3.5% of their mean size) and by 0.4 to 0.5 eV in SiO₂ (three, 23%). It moved two in amorphous Al₂O₃ by −0.1 and +0.7 eV, the second of which had rebuilt the small cell's glass, and two at an interface by up to 0.06 eV. A harder search, from other random starts, agreed within 0.02 eV in 22 of 23 sampled cases, and lowered one O vacancy in a glass by 1.4 eV (23%). Both used only PET-MAD. Further starts from another learned potential lowered 5 of 50 cases by over 0.1 eV, by a median of 0.4 eV (19%) and up to 4.8, and the method says whether this case had those. No search annealed, so a lower form can still be missed, above all in a glass.", "notes": ["In HSE06 and r²SCAN the bonding also changed over 5 Å from the defect (O104–Zr128), which is particular to this model, and the bands' shifts include that dipole."], "conventions": "A formation energy exchanges atoms with N₂ molecules and O₂ molecules. Edges and peaks count from the Fermi level, and the near atoms' places from the defect, with z rising through the oxide from interface 1 to 2. The barrier runs from the Fermi level to the oxide's conduction edge, and HSE06's is for its own relaxed stack. The bands' shift fades towards a far electrode because the two are shorted. A peak is one in the density of Kohn–Sham states on the oxide's atoms near the defect, between −5 and +2.8 eV, and isn't a charge transition level. An orbital of both spins that lay wholly on those atoms would count as two states. The defect's charge state counts from the clean site, and is inferred from the count of electrons, the spin and the electrode's gain of Bader electrons, where those agree. Other charge states are given if they were found within 0.7 eV in r²SCAN, or 0.35 in HSE06. The electrode's gain is a tenth to four fifths of the charge, since the oxide's polarisation offsets part of it, and its outer layer can take part.", "the_site_in_the_clean_stack_in_r²SCAN": [{"atom": "O176", "bonds_angstrom": ["Zr 2.05", "Hf 2.07", "Zr 2.18"], "bader_charge": -1.34}], "formation_energy_eV": {"HSE06": 3.47, "LAK": 3.64, "r²SCAN": 3.48}, "inferred_charge_state": {"HSE06": "−1", "LAK": "−1", "r²SCAN": "−1"}, "electron_barrier_of_the_clean_interface_eV": {"HSE06": 1.57, "LAK": 1.29, "r²SCAN": 1.24}, "agreement_of_the_functionals": {"formation_energy": "the same sign in all, with a spread of 0.17 eV, or 5% of its mean size"}, "relaxed_structure": {"HSE06": {"bonds_angstrom": {"N259": {"Zr187": 2.01, "Hf157": 2.02, "Zr186": 2.1}}, "new_bonds_between_host_atoms_angstrom": {"Zr128–O147": 2.32}, "broken_bonds_angstrom": {"O104–Zr128": 2.94}, "largest_move_of_a_host_atom_angstrom": {"within 5 Å": 0.35, "beyond": 0.42}, "near_atoms_angstrom": {"N259": [0.0, 0.0, 0.0], "Zr187": [1.8, 0.01, 0.88], "Hf157": [-0.68, 0.97, -1.63], "Zr186": [-1.66, -0.99, 0.82], "O162": [-2.51, 0.56, -0.41], "O175": [-0.74, -2.61, 0.0], "O178": [1.76, 2.09, 0.06], "O146": [-0.54, -0.94, -2.52], "O206": [-0.56, -0.98, 2.57], "O166": [2.03, -1.9, -0.44], "O167": [-0.97, 2.72, -0.43], "Hf156": [0.44, -2.5, -1.68], "O207": [1.2, 1.03, 2.64], "O147": [1.12, 1.35, -2.73], "O191": [-2.35, 0.75, 2.19], "O195": [2.22, -1.64, 2.13], "O161": [3.5, 0.33, -0.42]}}, "r²SCAN": {"bonds_angstrom": {"N259": {"Zr187": 2.01, "Hf157": 2.02, "Zr186": 2.11}}, "new_bonds_between_host_atoms_angstrom": {"Zr128–O147": 2.33}, "broken_bonds_angstrom": {"O104–Zr128": 2.95}, "largest_move_of_a_host_atom_angstrom": {"within 5 Å": 0.36, "beyond": 0.43}}}, "other_minima_without_the_electronic_search": {"r²SCAN": [{"eV_higher": 4.15, "bonded_to": "one Hf, one O and one Zr"}]}, "electrons": {"HSE06": {"oxide_edges_nearest_the_defect_in_the_clean_stack_eV": {"valence": -4.21, "conduction": 1.36}, "those_edges_as_the_layer_of_defects_shifts_them_eV": {"valence": -4.1, "conduction": 1.47}, "peaks_that_it_adds_in_that_gap": [{"eV": -3.8, "state": "filled", "states_on_the_near_atoms": 3.0, "mostly_on": ["N259", "O206"]}, {"eV": -3.04, "state": "filled", "states_on_the_near_atoms": 1.8, "mostly_on": ["N259"]}], "bader_electrons_gained_by_the_electrode": -0.21, "bader_charges": {"N259": -1.7, "Zr187": 2.66, "Hf157": 2.7, "Zr186": 2.68}, "their_changes_from_the_clean_stack": {"Zr187": -0.09, "Hf157": -0.08, "Zr186": -0.06}, "spin_on_the_near_atoms_muB": 0.0, "shift_of_the_oxide's_bands_eV_by_distance_from_that_interface": {"4 Å": 0.06, "7 Å": 0.1, "9 Å": 0.12, "12 Å": 0.09, "14 Å": 0.07}}, "LAK": {"oxide_edges_nearest_the_defect_in_the_clean_stack_eV": {"valence": -3.54, "conduction": 1.04}, "those_edges_as_the_layer_of_defects_shifts_them_eV": {"valence": -3.42, "conduction": 1.15}, "peaks_that_it_adds_in_that_gap": [{"eV": -3.19, "state": "filled", "states_on_the_near_atoms": 2.7, "mostly_on": ["N259"]}, {"eV": -2.48, "state": "filled", "states_on_the_near_atoms": 1.8, "mostly_on": ["N259"]}], "bader_electrons_gained_by_the_electrode": -0.22, "bader_charges": {"N259": -1.7, "Zr187": 2.65, "Hf157": 2.71, "Zr186": 2.67}, "their_changes_from_the_clean_stack": {"Zr187": -0.09, "Hf157": -0.07, "Zr186": -0.06}, "spin_on_the_near_atoms_muB": 0.0, "shift_of_the_oxide's_bands_eV_by_distance_from_that_interface": {"4 Å": 0.07, "7 Å": 0.11, "9 Å": 0.12, "12 Å": 0.07, "14 Å": 0.06}}, "r²SCAN": {"oxide_edges_nearest_the_defect_in_the_clean_stack_eV": {"valence": -3.45, "conduction": 1.0}, "those_edges_as_the_layer_of_defects_shifts_them_eV": {"valence": -3.34, "conduction": 1.11}, "peaks_that_it_adds_in_that_gap": [{"eV": -3.1, "state": "filled", "states_on_the_near_atoms": 2.8, "mostly_on": ["N259", "O206"]}, {"eV": -2.43, "state": "filled", "states_on_the_near_atoms": 1.8, "mostly_on": ["N259"]}], "bader_electrons_gained_by_the_electrode": -0.2, "bader_charges": {"N259": -1.66, "Zr187": 2.61, "Hf157": 2.66, "Zr186": 2.64}, "their_changes_from_the_clean_stack": {"Zr187": -0.08, "Hf157": -0.08, "Zr186": -0.06}, "spin_on_the_near_atoms_muB": 0.0, "shift_of_the_oxide's_bands_eV_by_distance_from_that_interface": {"4 Å": 0.07, "7 Å": 0.11, "9 Å": 0.11, "12 Å": 0.07, "14 Å": 0.07}}}, "run_times": ["search of the defect's forms with the learned potential PET-MAD (258 atoms): 174 s on 16 vCPUs (AMD EPYC).", "relaxation with r²SCAN, 2 runs (258 atoms): 137 to 621 s each on 16 vCPUs (AMD EPYC, Intel Xeon 6975P-C).", "single point with r²SCAN, 3 runs (258 atoms): 420 to 3,770 s each on 32 vCPUs (AMD EPYC, Intel Xeon).", "relaxation with r²SCAN, 5 runs (258 atoms): 818 to 2,332 s each on 32 vCPUs (AMD EPYC 9755, Intel Xeon).", "relaxations with a learned potential, and not DFT (258 atoms): 11 s on one shared H100.", "single point with r²SCAN (258 atoms): 21 s on one H100.", "single point with HSE06, 2 runs (258 atoms): 244 to 279 s each on one H100.", "relaxation with HSE06 (258 atoms): 38 s on one H200.", "single point with HSE06 (258 atoms): 208 s on one H200.", "relaxation with HSE06 (258 atoms): 2,050 s on 60 vCPUs (Intel Xeon).", "relaxation with HSE06 (258 atoms): 48 s on one H100.", "single point with LAK, 2 runs (258 atoms): 1,555 to 2,706 s each on 32 vCPUs (AMD EPYC, Intel Xeon)."]}